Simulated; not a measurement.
{"kind": "the pinning of a ferroelectric domain wall by a point defect", "material": "Hf₀.₅Zr₀.₅O₂ (ordered, in planes that alternate along c)", "phase": "the polar orthorhombic phase (Pca2₁), with its long axis a, its polar and spacer layers of oxygen stacked along b, and its polar axis c. Its non-polar parent is taken as the cubic fluorite", "condition": "on its own relaxed lattice", "wall": "180° wall on (010), with the tetragonal pattern reversed and the polar layers in register, which is locally Pbca", "domains": "B is A under the operation (a,b,−c) about a cation's site of the cubic fluorite. The tetragonal pattern is the oxygen columns' alternating shift along a.", "route": "As the wall moves, the threefold oxygens pass through the cations' plane, into the next tetrahedron along c. A layer that is half switched shears towards the monoclinic phase, and isn't counted as a form of this wall.", "defect": "Y in place of Hf, with a charge of −1", "site": "at (0, 0, 0) of the non-polar parent's cell", "method": "Plane-wave PAW DFT at 0 K, with no applied field and no zero-point energy, in our DFT code, whose builds are named with the runs below. The main method is r²SCAN+rVV10, on whose forces the structures were relaxed. The periodic cell has 168 sites and two walls, and is 35 Å long. Its vectors are held at the clean cell's, midway through a step. The defect repeats every 7.3 Å along the wall, one to 53 Å², and every energy is for that area. A uniform background balances its charge, with no correction. Its images make a charged sheet, whose field can attract a wall that is more polarisable than a domain. One wall was put at 4 places, 5.0 Å apart. At each, the defect began on its own site, wherever the switching had carried that, and its diffusion wasn't searched. Deep in a domain the defect lies 11.3 Å or more from either wall. Each time DFT relaxed it, the learned potential PET-MAD then relaxed 11 shaken copies, and DFT tried the lowest other forms that it found, and those from the wall's other places, if any. PET-MAD also relaxed up to 10 starts each time with one nearby oxygen moved by about 1 Å. DFT tried up to three low forms from those, and any like forms from the other places, short of a hop, which lowered none of the structures. A wall's stated distance leaves out any slide or lean of under a fifth of a step. At its lowest place, the host's moves and any empty site count from a clean cell whose wall lies only about there, which can shift them by 0.1 Å or more. A climbing elastic band joins each place to the next. It began on the clean wall's path, and on another too where PET-MAD found a lower one from other orders of the moving rows. The values in r²SCAN, PBEsol, LDA and HSE06 are single points on the main method's structures, stretched to each one's own lattice, which tend to agree better than separate relaxations would. Our DFT code's energies are on a shifted 2×2×1 k-mesh, at a cutoff of 540 eV (510 in HSE06). Its search for lower electronic states was on for each of those points, which were closed shells, without spin.", "numerical_checks": "For 55 cases in AlN, GaN and ZnO, a cell of 1.5 or 2 times the area, with longer columns, changed 54 bindings by 0.012 eV on average (7% of their mean size, and 0.15 eV at most, though some under 0.04 eV rose by half or more), and one by 0.22 eV, or 46% (GaN's N vacancy with a charge of +3, which took another form in the wider cell). But the barrier through the defect, less the clean wall's, fell in 46 of the 47 that have one, on average by about 100% of its mean size, and in nine enough to change its sign. For three defects in PbTiO₃, at 2.25 times the area, those two changes were 27% and 87%. For six at HfO₂'s Pbca wall, at twice the area, they were 7% and 104%, and for a charged vacancy the second changed sign. At another of HfO₂'s (010) walls three bindings fell by 8 to 38%, most for a charged vacancy that had held the wall partway through a step. So barriers, and such bindings, hold only for the cell that is named. Other walls of fluorites, and the niobates, hadn't been compared so. In 16 cases VASP's bindings on the same structures differed by 4% on average. Three times as many shaken copies changed none of 15 defects in AlN, HfO₂ and PbTiO₃ by over 1 meV, but shakes can miss a lower form altogether. Only fluorites can have had such starts, and the method says if they did. ", "series": ["The 180° wall on (010), with the tetragonal pattern reversed and the polar layers in register, which is locally Pbca, moving so that the threefold oxygens pass through the cations' plane, into the next tetrahedron along c, in Hf₀.₅Zr₀.₅O₂ (ordered, in planes that alternate along c), on its own relaxed lattice, with a defect at (0, 0, 0) of the non-polar parent's cell, in a supercell of 168 sites, changing the defect", "The 180° wall on (010), with the tetragonal pattern reversed and the polar layers in register, which is locally Pbca, moving so that the threefold oxygens pass through the cations' plane, into the next tetrahedron along c, in Hf₀.₅Zr₀.₅O₂ (ordered, in planes that alternate along c), with Y in place of Hf, with a charge of −1, at (0, 0, 0) of the non-polar parent's cell, changing the biaxial strain", "The 180° wall on (010), with the tetragonal pattern reversed and the polar layers in register, which is locally Pbca, moving so that the threefold oxygens pass through the cations' plane, into the next tetrahedron along c, with Y in place of a cation, with a charge of −1, at (0, 0, 0) of the non-polar parent's cell, in a supercell of 168 sites, changing the crystal"], "lab_check": "No measured wall energy, barrier or binding energy was found for HfO₂ or ZrO₂, so these values are unchecked. Of the first twelve 180° walls calculated in Hf₀.₅Zr₀.₅O₂, the main method's lowest is the one that is locally Pbca, which is the one that has been imaged (PMC8814215). That is a weak test, since earlier calculations agree. A preprint's line scans find more La at two of HfO₂'s walls than in the domains (arXiv:2603.15041), and our mark, set beforehand, was that La paired with a vacancy binds by over 0.05 eV at more than half of the walls. It does so at four of the six that were calculated, one of them by only 0.07 eV, and the other two give no binding, since the vacancy hops. That too is weak, as it tests only a sign, and our rule for telling a hop was settled after those runs.", "frame": "The wall lies in the xy plane, with the domain A above it and B below, and a step moves it upwards, so that B grows. From the non-polar parent, A's cations are shifted against its anions towards +x, and B's towards −x, and at a 90° wall both towards +z as well. A row is a line of atoms along x.", "meanings": "The binding energy is how far the lowest of the wall's places lies below the defect deep in the domain that it prefers. It's about zero or negative for a defect that repels the wall. The highest climb is the largest rise from any place to a later one as the wall passes, where steps beyond those calculated are taken to have the clean barrier.", "binding_energy_eV": {"r²SCAN+rVV10": 0.042, "r²SCAN": 0.044, "PBEsol": 0.04, "LDA": 0.036, "HSE06": 0.045}, "energy_deep_in_B_less_that_deep_in_A_eV": {"r²SCAN+rVV10": 0.0, "r²SCAN": 0.0, "PBEsol": 0.001, "LDA": 0.001, "HSE06": 0.001}, "clean_wall's_barrier_eV": {"r²SCAN+rVV10": 0.743, "r²SCAN": 0.774, "PBEsol": 0.729, "LDA": 0.766, "HSE06": 0.849}, "barrier_of_the_step_through_the_defect_upwards_and_downwards_eV": {"r²SCAN+rVV10": [0.867, 0.825], "r²SCAN": [0.913, 0.879], "PBEsol": [0.85, 0.811], "LDA": [0.867, 0.822], "HSE06": [0.992, 0.966]}, "highest_climb_to_pass_the_defect_upwards_and_downwards_eV": {"r²SCAN+rVV10": [0.867, 0.825], "r²SCAN": [0.913, 0.879], "PBEsol": [0.85, 0.811], "LDA": [0.869, 0.832], "HSE06": [0.992, 0.966]}, "agreement": "The methods agree on the sign of the defect's binding energy to the wall, and span 20% of the largest value. The methods agree on the sign of the barrier of the step through the defect, as the mean of its two directions, less the clean wall's, and span 40% of the largest value. The methods agree on the sign of the highest climb to pass the defect, in the harder direction, less the clean wall's barrier, and span 28% of the largest value.", "as_the_wall_passes": {"states": ["defect deep in A", "wall 8.8 Å below the defect", "top of band 1", "wall 3.8 Å below the defect", "top of band 2", "wall 1.2 Å above the defect", "top of band 3", "wall 6.3 Å above the defect", "defect deep in B"], "energies_eV": {"r²SCAN+rVV10": [0.0, -0.005, 0.697, -0.042, 0.825, 0.0, 0.802, 0.0, 0.0], "r²SCAN": [0.0, -0.003, 0.728, -0.044, 0.869, -0.01, 0.828, 0.0, 0.0], "PBEsol": [0.0, -0.003, 0.689, -0.04, 0.811, -0.001, 0.789, 0.0, 0.001], "LDA": [0.0, -0.003, 0.727, -0.036, 0.83, 0.008, 0.833, 0.001, 0.001], "HSE06": [0.0, -0.002, 0.806, -0.045, 0.947, -0.019, 0.899, 0.001, 0.001]}}, "in_r²SCAN+rVV10": {"clean_wall_energy_mJ_per_m2": -31, "single_domain": {"lattice_Å": {"a": 5.251, "b": 5.039, "c": 5.063}, "change_of_polarisation_as_the_wall_passes_by_Berry_phases_µC_per_cm2": 134.4}, "deep_in_A": {"Y in place of Hf": {"distances_to_the_nearest_counter_ions_Å": [2.16, 2.22, 2.26, 2.28, 2.3, 2.32, 2.34, 3.2], "Bader_charge": 2.24}, "furthest_move_of_a_host_atom": "O, by 0.18 Å"}, "deep_in_B": {"Y in place of Hf": {"distances_to_the_nearest_counter_ions_Å": [2.16, 2.22, 2.26, 2.28, 2.3, 2.32, 2.34, 3.2], "Bader_charge": 2.24}, "furthest_move_of_a_host_atom": "O, by 0.18 Å"}, "at_the_lowest_of_the_wall's_places": {"Y in place of Hf": {"distances_to_the_nearest_counter_ions_Å": [2.17, 2.22, 2.25, 2.3, 2.3, 2.32, 2.34, 3.25], "Bader_charge": 2.24}, "furthest_move_of_a_host_atom": "O, by 0.18 Å"}}, "from_the_last_filled_level_to_the_first_empty_one_on_the_k-mesh_deep_in_A_deep_in_B_and_at_the_lowest_place_eV": {"about": "The charged sheet bends the bands across this cell, which can narrow these by 1 eV or more, and in a squat cell its images can widen them. So they're neither the crystal's gap nor a lone defect's level.", "r²SCAN+rVV10": [4.18, 4.19, 4.24], "HSE06": [5.24, 5.25, 5.3], "with_the_walls_and_no_defect": {"r²SCAN+rVV10": 4.6, "HSE06": 5.72}}, "structure_in_r²SCAN+rVV10": {"about": "The atoms within 3.9 Å of the defect at the lowest of the wall's places, in Å from it.", "atoms": ["Y 0.000 0.000 0.000", "O 0.724 -0.836 -1.864", "O -1.305 -1.449 1.068", "O 0.724 1.885 -0.992", "O -2.026 0.540 -0.938", "O 1.307 1.174 1.488", "O 1.299 -1.587 1.081", "O -1.301 1.282 1.455", "O -1.820 -2.076 -1.715", "O 3.182 0.509 -0.926", "Zr -2.539 2.315 0.035", "Zr 2.541 2.315 0.038", "Zr -2.531 -0.308 2.362", "Zr 2.534 -0.307 2.364", "Hf -0.006 -2.613 2.370", "Hf 0.010 2.655 2.349", "O 0.676 -0.849 3.389", "O 0.594 -3.400 -0.926", "Zr -2.520 -0.315 -2.672", "Zr 2.570 -0.332 -2.677", "Hf 0.031 -2.575 -2.695", "Hf 0.031 2.668 -2.678", "Zr -2.522 -2.936 0.038", "Zr 2.524 -2.936 0.035"]}, "run_times": ["r²SCAN+rVV10 relaxation of the unit cell in our DFT code, with starts or steps proposed by the learned potential PET-MAD, and its Berry phases (12 atoms): 55 s on 8 vCPUs (AMD EPYC).", "r²SCAN+rVV10 relaxations and elastic bands of a clean wall in our DFT code, with starts or steps proposed by the learned potential PET-MAD (84 atoms): 2,424 s on 8 vCPUs (AMD EPYC).", "r²SCAN+rVV10 single points in our DFT code, with a search for lower electronic states (84 atoms): 437 s on 8 vCPUs (AMD EPYC).", "r²SCAN+rVV10 relaxations and elastic bands of the clean wall in the defect's cell, in our DFT code, with starts or steps proposed by the learned potential PET-MAD (168 atoms): 2,375 s on 16 vCPUs (AMD EPYC).", "r²SCAN+rVV10 relaxations of the defect with the wall at one place, in our DFT code, with starts or steps proposed by the learned potential PET-MAD, 6 runs (168 atoms): 210 to 235 s each on 8 vCPUs (AMD EPYC).", "r²SCAN+rVV10 relaxations in our DFT code, where the defect's forms at the wall's places differed, from each other's: 7 s on 16 vCPUs (AMD EPYC).", "a search by the learned potential PET-MAD for forms of the defect with one anion moved far, and r²SCAN+rVV10 relaxations in our DFT code of any low ones, 6 runs: 61 to 122 s each on 16 vCPUs (AMD EPYC, Intel Xeon).", "r²SCAN+rVV10 elastic bands of one step of the wall, in our DFT code, with starts or steps proposed by the learned potential PET-MAD, 3 runs (168 atoms): 783 to 1,082 s each on 16 vCPUs (AMD EPYC).", "r²SCAN+rVV10 single points in our DFT code, with a search for lower electronic states, 2 runs (168 atoms): 890 to 971 s each on 16 vCPUs (AMD EPYC).", "r²SCAN relaxation of the unit cell in our DFT code, with starts or steps proposed by the learned potential PET-MAD, and its Berry phases (12 atoms): 61 s on 8 vCPUs (AMD EPYC).", "r²SCAN single points in our DFT code, with a search for lower electronic states, 2 runs (168 atoms): 510 to 1,177 s each on 16 vCPUs (AMD EPYC).", "PBEsol relaxation of the unit cell in our DFT code, with starts or steps proposed by the learned potential PET-MAD, and its Berry phases (12 atoms): 62 s on 8 vCPUs (AMD EPYC).", "PBEsol single points in our DFT code, with a search for lower electronic states, 2 runs (168 atoms): 117 to 250 s each on 16 vCPUs (AMD EPYC).", "LDA relaxation of the unit cell in our DFT code, with starts or steps proposed by the learned potential PET-MAD, and its Berry phases (12 atoms): 55 s on 8 vCPUs (AMD EPYC).", "LDA single points in our DFT code, with a search for lower electronic states, 2 runs (168 atoms): 130 to 216 s each on 16 vCPUs (AMD EPYC).", "HSE06 relaxation of the unit cell in our DFT code, with starts or steps proposed by the learned potential PET-MAD (12 atoms): 60 s on 8 vCPUs (AMD EPYC).", "HSE06 single points in our DFT code, with a search for lower electronic states, 2 runs (168 atoms): 93 to 159 s each on one H200."]}